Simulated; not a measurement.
{"formula": "Bi4NbO8Br", "space_group": "Pbcn", "property": "effective masses", "method": {"name": "r²SCAN without spin–orbit coupling or phonons, as the bare bands' conductivity masses, averaged over each edge's carriers at 300 K", "program": "The DFT code and BoltzTraP2 26.3.1"}, "notes": ["A carrier's mass is the harmonic mean over directions.", "The distance to the next band is the least at one k-point, among the states within 0.1 eV of the edge.", "Spin–orbit coupling on its heavy atoms can change the masses markedly.", "Values are capped at 50 mₑ. A heavier mass is only rough, and the interpolation's noise can make it far too light.", "Coordinates of k are in the reciprocal axes of the conventional cell.", "The remaining notes are on the crystal's structure and ground state.", "With spin–orbit coupling a gap in r²SCAN is usually too narrow, so it needn't be nearer the real one than the gap without."], "caution": "Some of these results are doubtful; see the notes after them.", "structure": {"cell": {"a": 5.52, "b": 5.577, "c": 29.411}, "sites": [["Bi", "8d", 0.0095, 0.4906, 0.0725], ["Bi", "8d", 0.0224, 0.0599, 0.8405], ["Nb", "4c", 0, 0.5049, 0.25], ["O", "8d", 0.094, 0.4303, 0.8141], ["O", "8d", 0.2426, 0.2538, 0.6096], ["O", "8d", 0.2481, 0.2035, 0.7357], ["O", "8d", 0.2498, 0.2444, 0.8918], ["Br", "4a", 0, 0, 0]], "relaxed_in": "r²SCAN", "starting_structure": "a calculated one from the Materials Project"}, "values": {"electron_mass_mₑ": 0.37, "electron_masses_by_direction_mₑ": {"along a": 0.25, "along b": 0.25, "along c": "over 50"}, "electron_density_of_states_mass_mₑ": 0.69, "effective_density_of_conduction_states_at_300_K_per_cm3": 1.5e+19, "conduction_bottom_at": "Γ", "distance_to_the_next_conduction_band_eV": 0.0, "hole_mass_mₑ": 4.7, "hole_masses_by_direction_mₑ": {"along a": 4.1, "along b": 4.3, "along c": 6.4}, "hole_density_of_states_mass_mₑ": 7.0, "effective_density_of_valence_states_at_300_K_per_cm3": 4.6e+20, "valence_top_at": "Γ", "distance_to_the_next_valence_band_eV": 0.0}, "ground_state": {"method": "r²SCAN", "program": "dft", "energy_above_hull_meV_per_atom": 0, "magnetic_order": "none"}, "notes_on_the_results": {"notes": ["Electrons, whose edge lies at Γ: 0.25 mₑ along a, 0.25 along b and 56 along c, with a harmonic mean of 0.37. Their density-of-states mass, with all bands and valleys, is 0.69 mₑ. At the edge's own wavevector, the next band lies 0.01 eV higher. Among the states within 0.1 eV of the edge, that vertical distance falls to zero.", "Three bands meet at the valence top, to within 5 meV.", "HSE06 puts the valence top at zone-boundary point k = (0.5, 0.5, 0), so the holes' masses may differ from these.", "The remaining notes are on the crystal's structure and ground state.", "The crystal's relaxation began in space group Pna2_1 with 56 atoms in the primitive cell, and ended within 0.03 Å of the higher symmetry of space group Pbcn.", "The ground state's band edges weren't searched for again with spin–orbit coupling, so its gap with that may be too wide.", "Without spin–orbit coupling, a wide gap in r²SCAN of an oxide of Bi is typically within about 10% of the measured edge of absorption."], "on_the_method": {"known_error": "We have no test on bands as narrow as its holes', whose masses depend strongly on the functional, and whose real carriers often hop as small polarons."}}, "run_times": {"this_property": ["r²SCAN single point with band energies, 7 runs (56 atoms, 18 k-points): from 13 s (bands at 1 k-point) to 7.2 min (bands at 320 k-points) on 16 vCPUs, summing to 14 min.", "BoltzTraP2, band interpolation and Boltzmann transport (56 atoms, 14 bands, 433 irreducible k-points): 6 s on 4 vCPUs (AMD EPYC).", "Together these used 3.7 vCPU-hours."]}}